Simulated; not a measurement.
{"formula": "Mg2Si", "space_group": "Fm-3m", "property": "the optical frequencies, with the atoms that move in each", "method": {"name": "lattice dynamics at Γ, starting from the crystal as relaxed in HSE06+D3", "program": "our DFT code", "run_in": "HSE06+D3", "as_run": ["Our DFT code calculated the vibrations at Γ by perturbation theory in HSE06+D3, for the relaxed crystal."], "in_general": "The harmonic frequencies at the zone centre of the primitive cell are calculated in the ground state's own method and magnetic order, for a metal or an insulator. They leave out the longitudinal shift, anharmonicity and the rest of the zone, so they can't show that a crystal is stable. Against 15 or more crystals' measurements, r²SCAN's and HSE06's highest frequency was typically 2 or 3% off, more if soft. Our DFT code gives the force constants, or VASP the forces on displaced atoms, from which our own scripts take them. The scripts impose the crystal's symmetry and the acoustic sum rule, and find the modes."}, "notes": ["Our DFT code calculated the vibrations at Γ by perturbation theory in HSE06+D3, for the relaxed crystal."], "structure": {"cell": {"a": 6.232}, "sites": [["Mg", "8c", 0.25, 0.25, 0.25], ["Si", "4a", 0, 0, 0]], "relaxed_in": "HSE06+D3", "starting_structure": "a measured one from the Crystallography Open Database"}, "values": {"lowest_optical_vibration_at_Γ_in_cm⁻¹": 281, "highest_vibration_at_Γ_without_the_longitudinal_shift_in_cm⁻¹": 308}, "notes_on_the_results": {"notes": ["Optical vibrations at Γ in cm⁻¹, each with the element that has the largest share of its kinetic energy: 281 (×3, 100% Mg), 308 (×3, 63% Si). In a polar crystal these are the transverse frequencies.", "Each element's frequency in cm⁻¹, if one of its atoms moved in every primitive cell, all in step, with the other atoms held, as a root mean square over sites and directions: Mg 238 and Si 245. The root mean square of all the frequencies at Γ, with the three acoustic ones as zero, is 241 cm⁻¹."]}, "run_times": {"this_calculation": ["Our DFT code, HSE06+D3 DFPT Γ-point phonons with their ground state (3 atoms, 6×6×6 k-mesh): 86 s on 16 vCPUs (Intel Xeon)."]}}